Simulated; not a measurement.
{"formula": "Ca6Pt2O", "space_group": "P2_1/c", "property": "relaxed structure and formation energy", "method": {"name": "r²SCAN", "program": "our DFT code", "known_error": "On alloys and other crystals with few anions or none in our tests, it missed measured formation enthalpies by 0.05 eV per atom and volumes by 1.5% on average. Its competing phases and elements may have used any of our builds. Put on one zero, their energies agreed within 0.13 meV per atom in nine of ten, but about one magnetic run in fifty ended in another state."}, "notes": ["A learned potential took the relaxation's first steps, and DFT finished it. No distortion of lower symmetry was looked for, except any that an order of spins or orbitals brings, so the crystal may be unstable against one.", "The values with spin–orbit coupling rest on a further run, with no atom moved. All the others leave it out. In our tests on six compounds, our DFT code and VASP differed by 0.01 eV per atom on average in the coupling's effect on the formation energy.", "The hull is built from a list of measured and predicted phases of these elements, in the same method. Most of those were relaxed by a learned potential and then loosely by DFT, which in a few left the potential's cell as it was.", "In our tests the cohesive energies of 22 transition metals missed by 0.4 eV per atom on average, and a compound carries its elements' errors in proportion.", "The states at the Fermi level are averaged over about 0.1 eV.", "A label such as Ca1 counts that element's sites, in the structure's order.", "The formation energy is relative to fcc Ca, fcc Pt and O₂ molecules.", "Our list of phases has no other structure of this formula, so none was compared."], "structure": {"cell": {"a": 6.558, "b": 7.489, "c": 11.244, "beta": 124.36}, "sites": [["Ca", "4e", 0.1231, 0.0364, 0.241], ["Ca", "4e", 0.2133, 0.6986, 0.06], ["Ca", "4e", 0.3646, 0.1578, 0.0577], ["Pt", "4e", 0.2875, 0.108, 0.751], ["O", "2a", 0, 0, 0]], "relaxed_in": "r²SCAN", "before_relaxation": {"source": "a calculated one from the Alexandria database", "space_group": "P2_1/c", "cell": {"a": 6.578, "b": 7.519, "c": 11.32, "beta": 123.93}, "sites": [["Ca", "4e", 0.1207, 0.0356, 0.2401], ["Ca", "4e", 0.2163, 0.6963, 0.0603], ["Ca", "4e", 0.3645, 0.1597, 0.0569], ["Pt", "4e", 0.2894, 0.1079, 0.7515], ["O", "2a", 0, 0, 0]]}}, "values": {"formation_energy_eV_per_atom": -1.228, "energy_above_hull_meV_per_atom": 62, "cohesive_energy_eV_per_atom": 4.19, "band_gap_eV": 0.0, "states_at_fermi_level_per_eV_per_atom": 0.32, "unenhanced_sommerfeld_coefficient_mJ_per_K2_per_mol_of_atoms": 0.76, "density_g_per_cm3": 4.71, "volume_Å3_per_atom": 25.33, "magnetic_order": "none", "formation_energy_with_spin_orbit_eV_per_atom": -1.206, "band_gap_with_spin_orbit_eV": 0.0, "states_at_fermi_level_with_spin_orbit_per_eV_per_atom": 0.34, "dimensions_of_bonding": 3, "is_polar": false, "nearest_neighbours_Å": {"Ca–O": 2.37, "Ca–Pt": 2.85}, "neighbours": {"Ca1": "1 O at 2.37 Å and 2 Pt at 2.85 and 2.95 Å", "Ca2": "1 O at 2.54 Å and 3 Pt (1 at 2.99, 1 at 3.08 and 1 at 3.24 Å)", "Ca3": "1 O at 2.40 Å and 3 Pt (1 at 2.87, 1 at 3.05 and 1 at 3.21 Å)", "Pt": "8 Ca at 2.85 to 3.24 Å", "O": "6 Ca (2 at 2.37, 2 at 2.40 and 2 at 2.54 Å) [OCa₆ octahedron]"}, "shortest_distances_of_other_pairs_Å": {"Ca–Ca": 3.36}, "lowest_mixture_of_other_formulas": [{"formula": "Ca5Pt2", "space_group": "C2/c", "share_of_atoms": 0.778, "formation_energy_eV_per_atom": -0.738, "structure_is_from": "the Materials Project"}, {"formula": "CaO", "space_group": "Fm-3m", "share_of_atoms": 0.222, "formation_energy_eV_per_atom": -3.219, "structure_is_from": "the Materials Project"}], "energy_above_that_mixture_meV_per_atom": 62}, "notes_on_the_results": {"notes": ["The relaxed crystal is itself among the listed phases, one from Alexandria.", "No moments survive from a start with parallel spins."]}, "run_times": {"relaxation_and_ground_state": ["The learned potential PET-MAD, first guess at the structure, which DFT may not use (18 atoms): 14 s on 4 vCPUs (AMD EPYC).", "Our DFT code, r²SCAN single point (18 atoms, 24 k-points, spin-polarised): 3.0 min on 4 vCPUs (Intel Xeon).", "Our DFT code, r²SCAN single point, 3 runs (18 atoms): from 9 s (72 k-points, light settings) to 28 s (200 k-points) on 16 vCPUs, summing to 52 s.", "Our DFT code, r²SCAN relaxation (18 atoms, 96 k-points, 5 steps): 26 s on 16 vCPUs (Intel Xeon).", "Our DFT code, r²SCAN single point with band energies (18 atoms, 120 k-points, bands at 162 k-points): 37 s on 16 vCPUs (Intel Xeon).", "Our DFT code, r²SCAN single point with density of states (18 atoms, 54 k-points, 432-point k-mesh for the density of states): 31 s on 16 vCPUs (Intel Xeon).", "Our DFT code, r²SCAN+SOC single point with density of states (18 atoms, 54 k-points, 432-point k-mesh for the density of states): 96 s on 16 vCPUs (Intel Xeon).", "Together these used 77 vCPU-minutes."]}}